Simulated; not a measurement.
{"formula": "Ir2InGa2", "space_group": "P4/mbm", "property": "electric field gradients and quadrupole couplings", "method": {"name": "r²SCAN", "program": "dft", "known_error": "These runs use's own PAW data, which differ from the ground state's."}, "notes": ["The gradients are for atoms at rest. Vzz is the tensor's principal value of largest size. A coupling is the size of eQVzz/h, for the isotope's tabulated quadrupole moment Q (Stone, IAEA, INDC(NDS)-0833, 2021).", "Spin–orbit coupling is left out, which can move the gradients at and beside Ir and In. In our tests it moved some heavy elements' by next to nothing, and Bi's in Bi₂Se₃ by over half."], "caution": "Some of these results are doubtful; see the notes after them.", "values": {"sites": {"Ir": {"Vzz_1e21_V_per_m2": -11.8, "asymmetry": 0.84, "Vzz_axis": "along c", "isotope": "191Ir", "quadrupole_coupling_size_MHz": 234, "highest_NQR_line_MHz": 130}, "In": {"Vzz_1e21_V_per_m2": 25.9, "asymmetry": 0.0, "isotope": "115In", "quadrupole_coupling_size_MHz": 484, "highest_NQR_line_MHz": 80.6}, "Ga": {"Vzz_1e21_V_per_m2": -6.1, "asymmetry": 0.65, "isotope": "69Ga", "quadrupole_coupling_size_MHz": 25.2, "highest_NQR_line_MHz": 13.5}}}, "structure": {"cell": {"a": 7.343, "c": 2.954}, "sites": [["Ir", "4g", 0.1522, 0.6522, 0], ["In", "2a", 0, 0, 0], ["Ga", "4h", 0.3567, 0.8567, 0.5]], "relaxed_in": "r²SCAN", "starting_structure": "a calculated one from the Alexandria database"}, "ground_state": {"method": "r²SCAN", "program": "dft", "energy_above_hull_meV_per_atom": 99, "magnetic_order": "none"}, "notes_on_the_results": {"notes": ["By Löwdin's projections in the DFT code, Ir's d orbitals hold 8.18 electrons, and dxy + dx²−y² − (dxz + dyz)/2 − dz² is +0.11, with z along the axis of Vzz. These counts move charge from anions to cations, so they compare only between sites with like neighbours, and to about 0.03 electron. A positive imbalance makes Vzz more positive, but uneven p orbitals, which aren't counted, often outweigh it.", "The gradient at Ir is less sure than the known error says.", "At In and Ga, a coarser mesh of k-points may change the gradient by up to a quarter, or by 0.04 × 10²¹ V/m² where it is small.", "Where the asymmetry is near 1, Vzz's sign and axis say little."]}, "run_times": {"this_property": ["r²SCAN single point with electric field gradients (10 atoms, 2,432 k-points): 94 s on 4 vCPUs (Intel Xeon).", "r²SCAN single point with electric field gradients on a coarser k-mesh as a check (10 atoms, 1,080 k-points): 35 s on 4 vCPUs (Intel Xeon).", "r²SCAN single point (10 atoms, 550 k-points): 25 s on 4 vCPUs (AMD EPYC).", "Together these used 10 vCPU-minutes."]}}